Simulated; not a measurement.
{"material": "I4₁md NbAs(103) on P-6m2 WC(10-10)", "family": "joints between two conductors", "design": {"substrate": "WC", "film": "NbAs", "fit": 1}, "method": "One abrupt interface between two stoichiometric slabs in vacuum, at 0 K, with the film strained to the substrate. Indices are on the axes of each space group's standard setting. Each crystal was relaxed beforehand in r²SCAN+rVV10 in VASP. The learned potential PET-MAD ranked its faces and endings, and with D3 chose the arrangement, and but for magnetic metals and some other magnets set the film's thinning and inner displacements and each slab's far face, which DFT holds as they are. r²SCAN+rVV10 in our DFT code (PAW, 480 eV, dipole correction) relaxed up to 6 Å on each side of the interface, and the same atoms of each slab alone, for up to three pairs of endings. The values are those of the pair with the highest work of separation less the cost of its two cuts, which is the potential's less what the bare slabs gain in DFT.", "check_against_measurements": {"summary": "The works were compared with published values for 30 pairs. The 6 pairs of solid elements, whose values rest on estimated surface energies, were 0.27 J/m² off (root mean square), but the 24 of a metal on a carbide, nitride or boride, mostly measured as liquid drops and then raised by 28% (the median by which the solid metals' calculated surface energies exceed their liquids' measured surface tensions), were 1.3 J/m² too high on average, and their differences hardly beat predicting none (1.15 against 1.26 J/m²). The work functions of 41 faces, nearly all of elements, were 0.31 eV off, and 0.11 eV too low on average. Works between other compounds, and the distance, are unchecked. About a fifth of the library was added after this comparison: most of its magnets, ordered alloys and semimetals, every crystal of over 24 atoms, and those with Pr, Nd or a noble gas.", "properties": {"work of separation": {"bar": "missed, with an error in a change of 1.18 J/m², against a bar of 0.45 and 1.44 for predicting no change", "least_change_taken_as_resolved": "1.45 J/m²"}, "contact potential": {"bar": "missed, with an error in a change of 0.41 eV, against a bar of 0.30 and 0.82 for predicting no change", "least_change_taken_as_resolved": "0.45 eV"}}}, "warnings": ["Nothing tests how far the two crystals would react in time, or whether this interface could be grown. Other faces, endings or oxygen contents can give very different values."], "substrate": {"formula": "WC", "space_group": "P-6m2", "lattice_lengths_A": [2.905, 2.905, 2.833], "face": "(10-10)", "cells_in_the_ending": 1, "outer_planes_before_relaxing": "C, W at 0.8 Å, C at 2.5 Å", "on_the_relaxed_bare_face": "each element's outermost atom lies at a depth of 0.0 Å for C and 0.6 Å for W", "bare_work_function_eV": 5.46}, "film": {"formula": "NbAs", "space_group": "I4_1md", "lattice_lengths_A": [3.454, 3.454, 11.718], "face": "(103)", "cells_in_the_ending": 1, "outer_planes_before_relaxing": "As, NbAs at 0.7 Å, Nb at 1.3 Å, As at 2.6 Å", "on_the_relaxed_bare_face": "each element's outermost atom lies at a depth of 0.0 Å for As and 0.8 Å for Nb", "note": "The lattice lengths are the unstrained crystal's, and the bare levels the strained film's.", "bare_work_function_eV": 4.9}, "fit": "3 cells of NbAs(103) on 10 of WC(10-10), with [3-1-1] along [1-213], in 82.3 Å² and 160 atoms; the film is strained by +1.3% and +0.2% in the plane and −0.3% along its normal", "values": {"work_of_separation_J_per_m2": 2.43, "shortest_distance_across_A": 1.91, "contact_potential_eV": -0.55}, "standard_errors": {}, "definitions": {"work_of_separation_J_per_m2": "The energy to part the interface into two relaxed slabs, with the film still strained.", "shortest_distance_across_A": "The shortest distance between an atom of the substrate and one of the film.", "contact_potential_eV": "The film's work function less the substrate's, on the bare faces that join."}, "search": ["the learned potential PET-MAD, with D3's dispersion, relaxed 32 placings, and has a work of separation of 2.05 J/m² for this one", "WC ends, before relaxing and in one cell of its face, in C, W at 0.8 Å, C at 2.5 Å", "NbAs ends, before relaxing and in one cell of its face, in As, NbAs at 0.7 Å, Nb at 1.3 Å, As at 2.6 Å"], "other_endings": [], "bonding": "shortest distance across 1.91 Å (As–C, the film's atom first); contacts within 1.17 times their covalent radii and 0.7 Å of both atoms' shortest: As–C 4.9 per nm² at 1.91–2.19 Å, Nb–C 7.3 per nm² at 2.09–2.74 Å, As–W 3.6 per nm² at 2.79–2.88 Å, Nb–W 1.2 per nm² at 3.55 Å", "structure": {"cell_A": [[5.666, 5.81, 0.0], [-5.666, 8.715, 0.0], [0.0, 0.0, 38.4]], "symbols": "W C W C W C W C W C W C W C W C W C W C W C W C W C W C W C W C W C W C W C W C W C W C W C W C W C W C W C W C W C W C W C W C W C W C W C W C W C W C W C W C W C W C W C W C W C W C W C W C W C W C Nb Nb As As Nb Nb As As Nb Nb As As Nb Nb As As Nb Nb As As Nb Nb As As Nb Nb As As Nb Nb As As Nb Nb As As Nb Nb As As Nb Nb As As Nb Nb As As Nb Nb As As Nb Nb As As Nb Nb As As", "substrate_atoms": 100, "positions_from_the_learned_potential_A": [[-2.84, 5.81, 7.45], [-1.42, 7.26, 8.17], [-2.83, 7.26, 9.88], [-1.42, 5.81, 10.73], [-2.83, 5.81, 12.41], [-1.42, 7.26, 13.25], [-2.83, 7.27, 14.94], [-1.42, 5.81, 15.78], [-2.84, 5.81, 17.46], [-1.36, 7.24, 18.27], [-2.84, 8.71, 7.45], [-1.42, 10.17, 8.17], [-2.83, 10.17, 9.88], [-1.42, 8.71, 10.73], [-2.83, 8.71, 12.41], [-1.42, 10.17, 13.25], [-2.83, 10.16, 14.94], [-1.42, 8.71, 15.79], [-2.82, 8.7, 17.53], [-1.36, 10.23, 18.18], [5.66, 5.81, 7.45], [1.41, 1.45, 8.17], [-0.0, 1.45, 9.88], [-4.25, 8.71, 10.73], [0.0, 0.0, 12.41], [1.42, 1.45, 13.25], [0.0, 1.46, 14.93], [-4.24, 8.72, 15.78], [-5.63, 8.74, 17.46], [-4.23, 10.17, 18.06], [-0.0, 2.9, 7.45], [1.41, 4.36, 8.17], [-0.0, 4.36, 9.88], [1.41, 2.9, 10.73], [-0.0, 2.9, 12.41], [1.42, 4.36, 13.25], [-0.0, 4.36, 14.94], [1.41, 2.91, 15.77], [-0.01, 2.89, 17.51], [1.4, 4.36, 18.18], [-0.0, 5.81, 7.45], [1.41, 7.26, 8.17], [-0.0, 7.26, 9.88], [1.41, 5.81, 10.73], [0.0, 5.81, 12.41], [1.42, 7.26, 13.25], [-0.0, 7.25, 14.94], [1.41, 5.8, 15.76], [0.0, 5.76, 17.5], [1.41, 7.24, 18.13], [-0.0, 8.71, 7.45], [1.41, 10.17, 8.17], [-0.0, 10.17, 9.88], [1.41, 8.71, 10.73], [-0.0, 8.71, 12.41], [1.42, 10.17, 13.25], [0.0, 10.16, 14.92], [1.41, 8.71, 15.75], [-0.01, 8.69, 17.45], [1.45, 10.16, 18.13], [-0.0, 11.62, 7.45], [-4.25, 7.26, 8.17], [-0.0, 13.07, 9.88], [1.41, 11.62, 10.73], [0.0, 11.62, 12.41], [-4.25, 7.26, 13.25], [0.01, 13.08, 14.92], [1.42, 11.62, 15.75], [0.02, 11.63, 17.41], [-4.27, 7.25, 18.23], [2.83, 2.9, 7.45], [4.25, 4.36, 8.17], [2.83, 4.36, 9.88], [-1.42, 11.62, 10.73], [2.83, 2.9, 12.41], [4.25, 4.36, 13.25], [2.84, 4.36, 14.93], [-1.41, 11.63, 15.76], [-2.84, 11.61, 17.46], [-1.39, 13.08, 18.21], [2.83, 5.81, 7.45], [4.25, 7.26, 8.17], [2.83, 7.26, 9.88], [4.24, 5.81, 10.73], [2.83, 5.81, 12.41], [4.25, 7.26, 13.25], [2.83, 7.26, 14.92], [4.25, 5.81, 15.76], [2.84, 5.79, 17.44], [4.23, 7.24, 18.15], [2.83, 8.71, 7.45], [-1.42, 4.36, 8.17], [2.83, 10.17, 9.88], [-1.42, 2.9, 10.73], [2.83, 8.71, 12.41], [-1.42, 4.36, 13.25], [-2.83, 4.36, 14.92], [-1.42, 2.91, 15.77], [2.83, 8.71, 17.43], [-1.53, 4.34, 18.24], [-0.48, 10.5, 30.65], [-3.16, 6.64, 30.4], [-1.14, 8.0, 30.95], [1.94, 10.01, 30.02], [-2.28, 9.32, 28.8], [0.51, 11.14, 28.05], [-2.92, 6.83, 27.94], [-0.14, 8.65, 27.38], [-4.25, 8.02, 26.07], [-1.41, 9.88, 25.44], [0.78, 11.34, 25.42], [-2.04, 7.4, 24.79], [1.39, 9.66, 23.48], [-3.35, 8.59, 22.85], [-1.14, 10.06, 22.92], [-3.96, 6.11, 22.17], [-0.59, 8.39, 21.01], [2.37, 10.28, 20.14], [-3.08, 8.86, 20.29], [-0.33, 10.68, 19.89], [3.3, 4.69, 30.65], [0.62, 0.83, 30.4], [-3.03, 10.9, 30.95], [0.06, 12.92, 30.02], [1.5, 3.51, 28.8], [4.28, 5.33, 28.05], [0.86, 1.02, 27.94], [-2.03, 11.55, 27.38], [-0.48, 2.21, 26.07], [2.36, 4.07, 25.44], [4.56, 5.53, 25.42], [-3.93, 10.3, 24.79], [-0.51, 12.56, 23.49], [0.41, 2.81, 22.85], [2.59, 4.29, 22.91], [-0.17, 0.32, 22.23], [-2.53, 11.27, 21.09], [0.38, 13.14, 20.16], [0.75, 3.01, 20.23], [3.59, 4.86, 19.99], [1.41, 7.59, 30.65], [-1.27, 3.73, 30.4], [0.75, 5.09, 30.95], [3.83, 7.11, 30.02], [-0.39, 6.42, 28.8], [2.39, 8.24, 28.05], [-1.03, 3.92, 27.94], [1.75, 5.74, 27.38], [-2.36, 5.12, 26.07], [0.47, 6.98, 25.44], [2.67, 8.44, 25.42], [-0.15, 4.49, 24.79], [3.27, 6.76, 23.49], [-1.45, 5.72, 22.82], [0.73, 7.15, 22.88], [-2.07, 3.25, 22.2], [1.25, 5.43, 20.91], [4.26, 7.36, 20.26], [-1.18, 6.03, 20.09], [1.7, 7.79, 19.97]], "relaxed_positions_A": [[-2.84, 5.81, 7.45], [-1.42, 7.26, 8.17], [-2.83, 7.26, 9.88], [-1.42, 5.81, 10.73], [-2.83, 5.81, 12.41], [-1.42, 7.26, 13.25], [-2.83, 7.27, 14.93], [-1.42, 5.81, 15.78], [-2.85, 5.81, 17.44], [-1.35, 7.26, 18.29], [-2.84, 8.71, 7.45], [-1.42, 10.17, 8.17], [-2.83, 10.17, 9.88], [-1.42, 8.71, 10.73], [-2.83, 8.71, 12.41], [-1.42, 10.17, 13.25], [-2.83, 10.17, 14.94], [-1.42, 8.71, 15.79], [-2.83, 8.69, 17.53], [-1.36, 10.22, 18.16], [5.66, 5.81, 7.45], [1.41, 1.45, 8.17], [-0.0, 1.45, 9.88], [-4.25, 8.71, 10.73], [0.0, 0.0, 12.41], [1.42, 1.45, 13.25], [0.0, 1.46, 14.92], [-4.24, 8.72, 15.77], [-5.64, 8.73, 17.44], [-4.21, 10.18, 18.05], [-0.0, 2.9, 7.45], [1.41, 4.36, 8.17], [-0.0, 4.36, 9.88], [1.41, 2.9, 10.73], [0.0, 2.9, 12.41], [1.42, 4.36, 13.25], [-0.0, 4.36, 14.93], [1.41, 2.91, 15.77], [-0.01, 2.89, 17.49], [1.4, 4.41, 18.19], [-0.0, 5.81, 7.45], [1.41, 7.26, 8.17], [-0.0, 7.26, 9.88], [1.41, 5.81, 10.73], [0.0, 5.81, 12.41], [1.42, 7.26, 13.25], [-0.0, 7.26, 14.92], [1.41, 5.8, 15.75], [0.0, 5.77, 17.46], [1.41, 7.26, 18.05], [-0.0, 8.71, 7.45], [1.41, 10.17, 8.17], [-0.0, 10.17, 9.88], [1.41, 8.71, 10.73], [0.0, 8.71, 12.41], [1.42, 10.17, 13.25], [-0.0, 10.17, 14.91], [1.41, 8.72, 15.73], [-0.01, 8.7, 17.41], [1.46, 10.16, 18.08], [-0.0, 11.62, 7.45], [-4.25, 7.26, 8.17], [-0.0, 13.07, 9.88], [1.41, 11.62, 10.73], [0.0, 11.62, 12.41], [-4.25, 7.26, 13.25], [0.01, 13.08, 14.91], [1.43, 11.63, 15.74], [0.01, 11.63, 17.38], [-4.29, 7.24, 18.19], [2.83, 2.9, 7.45], [4.25, 4.36, 8.17], [2.83, 4.36, 9.88], [-1.42, 11.62, 10.73], [2.83, 2.9, 12.41], [4.25, 4.36, 13.25], [2.83, 4.36, 14.92], [-1.41, 11.63, 15.75], [-2.84, 11.6, 17.44], [-1.39, 13.07, 18.18], [2.83, 5.81, 7.45], [4.25, 7.26, 8.17], [2.83, 7.26, 9.88], [4.24, 5.81, 10.73], [2.83, 5.81, 12.41], [4.25, 7.26, 13.25], [2.83, 7.26, 14.91], [4.25, 5.81, 15.75], [2.84, 5.8, 17.39], [4.22, 7.23, 18.14], [2.83, 8.71, 7.45], [-1.42, 4.36, 8.17], [2.83, 10.17, 9.88], [-1.42, 2.9, 10.73], [2.83, 8.71, 12.41], [-1.42, 4.36, 13.25], [-2.83, 4.36, 14.91], [-1.41, 2.9, 15.76], [2.84, 8.72, 17.38], [-1.51, 4.32, 18.18], [-0.58, 10.39, 30.61], [-3.27, 6.53, 30.36], [-1.24, 7.89, 30.92], [1.84, 9.9, 29.98], [-2.38, 9.21, 28.76], [0.4, 11.04, 28.01], [-3.02, 6.72, 27.91], [-0.24, 8.54, 27.34], [-4.36, 7.91, 26.03], [-1.52, 9.78, 25.4], [0.67, 11.24, 25.38], [-2.15, 7.29, 24.75], [1.27, 9.56, 23.42], [-3.45, 8.49, 22.84], [-1.26, 9.96, 22.84], [-4.07, 6.02, 22.12], [-0.72, 8.28, 20.89], [2.22, 10.18, 20.12], [-3.19, 8.74, 20.29], [-0.38, 10.62, 19.86], [3.19, 4.58, 30.61], [0.51, 0.72, 30.36], [-3.13, 10.8, 30.92], [-0.05, 12.81, 29.98], [1.39, 3.4, 28.76], [4.18, 5.23, 28.01], [0.75, 0.91, 27.91], [-2.13, 11.45, 27.34], [-0.58, 2.1, 26.03], [2.26, 3.97, 25.4], [4.45, 5.43, 25.38], [-4.04, 10.19, 24.75], [-0.62, 12.45, 23.45], [0.31, 2.69, 22.84], [2.49, 4.17, 22.83], [-0.27, 0.22, 22.22], [-2.65, 11.16, 20.96], [0.31, 13.09, 20.12], [0.58, 2.89, 20.24], [3.53, 4.74, 19.94], [1.3, 7.49, 30.61], [-1.38, 3.63, 30.36], [0.64, 4.99, 30.92], [3.73, 7.0, 29.98], [-0.49, 6.31, 28.76], [2.29, 8.13, 28.01], [-1.14, 3.82, 27.91], [1.64, 5.64, 27.34], [-2.47, 5.01, 26.03], [0.37, 6.87, 25.4], [2.56, 8.33, 25.38], [-0.26, 4.38, 24.75], [3.16, 6.65, 23.44], [-1.57, 5.6, 22.79], [0.62, 7.06, 22.8], [-2.18, 3.15, 22.16], [1.18, 5.29, 20.78], [4.17, 7.24, 20.23], [-1.32, 5.9, 20.02], [1.63, 7.68, 19.9]], "largest_force_eV_per_A": 0.066}, "run_times": ["structure search with the learned potential PET-MAD and D3 (160 atoms): 170 s on 16 vCPUs (Intel Xeon).", "r²SCAN+rVV10 relaxation of a slab in our DFT code, 3 runs (60 to 160 atoms): 48 to 400 s each on 16 vCPUs (AMD EPYC).", "r²SCAN+rVV10 single point of a slab in our DFT code, 3 runs (60 to 160 atoms): 48 to 377 s each on 16 vCPUs (AMD EPYC, Intel Xeon)."]}